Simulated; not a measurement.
{"formula": "Al5As3S3", "space_group": "Pmm2", "property": "point defect", "of": {"defect": "S vacancy", "site": ["S", "2h", 0.5, 0.3367, 0.2687]}, "method": {"name": "HSE06 supercell at one k-point, with the atoms held where r²SCAN left them after a search in PBEsol, and corrected for its size", "program": "VASP 6.6.1, with our DFT code for the band gap and the permittivities, and pydefect 0.10.1 for the correction", "known_error": "Seven anion vacancies' levels were 0.5 eV from measured ones on average."}, "notes": ["Only the nearest neighbours are listed, so longer bonds may be left out.", "The remaining notes are on the crystal's structure and ground state.", "The gap in r²SCAN is typically 20 to 30% too narrow, by our tests."], "caution": "Some of these results are doubtful; see the notes after them.", "values": {"host_band_gap_eV": 2.31, "stable_charges": [2, 0, -1, -2], "transition_levels": [{"charges": "+2/0", "above_valence_band_eV": 0.83, "below_conduction_band_eV": 1.47}, {"charges": "0/-1", "above_valence_band_eV": 1.73, "below_conduction_band_eV": 0.57}, {"charges": "-1/-2", "above_valence_band_eV": 2.09, "below_conduction_band_eV": 0.21}]}, "structure": {"cell": {"a": 3.878, "b": 11.617, "c": 5.583}, "sites": [["Al", "1a", 0, 0, 0], ["Al", "2g", 0, 0.3462, 0.0311], ["Al", "2h", 0.5, 0.1755, 0.5045], ["As", "1c", 0.5, 0, 0.2621], ["As", "2g", 0, 0.178, 0.7641], ["S", "1b", 0, 0.5, 0.8066], ["S", "2h", 0.5, 0.3367, 0.2687]], "relaxed_in": "r²SCAN", "starting_structure": "a calculated one, made by putting other elements into a structure from the Materials Project or the Crystallography Open Database and relaxing it with the learned potential PET-OMat"}, "ground_state": {"method": "r²SCAN", "program": "our DFT code", "energy_above_hull_meV_per_atom": 25, "magnetic_order": "none"}, "notes_on_the_results": {"notes": ["Charges from +2 to −2 were calculated, in a supercell of 55 atoms whose images lie 9.6 Å apart. There, at one mean-value k-point, away from Γ, VASP relaxed 15 defect structures with PBEsol, and then, with r²SCAN, the best at each charge that the defect held. A relaxation stops, often at its first step in the second functional, once it is predicted to gain under 4 meV more in the first or 8 meV in the second, and that gain is counted. One that runs out of steps may have up to 50 meV left. The size correction (after Kumagai and Oba) uses a static permittivity of 8.0 to 9.6 by axis. Of two sites it is on the one that is lowest at a charge of +2, by 0.20 eV in PBEsol. Its other charges were started only there, and on another site its levels may differ.", "VASP then ran HSE06 on five of the defect's structures and on the perfect cell, with the atoms held. Those are the states that were stable in r²SCAN or might become so, and the hybrid hasn't tested any other charge. The valence-band top is the perfect cell's highest level, moved by r²SCAN's step from its k-point to the true top, and the gap of 2.3 eV is HSE06's by our DFT code.", "As the Fermi level rises through the gap, the defect's charge goes from +2 to 0, then −1, then −2. (+2/0) lies 0.83 eV above the valence-band top and 1.47 eV below the conduction-band bottom. It takes more than one electron at once (negative U), and there the charge +1 lies 0.76 eV higher. (0/−1) lies 1.73 eV above the valence-band top and 0.57 eV below the conduction-band bottom. (−1/−2) lies 2.09 eV above the valence-band top and 0.21 eV below the conduction-band bottom.", "Counting from the valence-band top, the study from r²SCAN's energies, in the same gap, has (+2/0) at 0.76 eV; (0/−1) at 1.65 eV; (−1/−2) at 2.15 eV.", "At a charge of +2, one Al atom nearby moves 1.5 Å away from the site, and then has 3 S at 2.15 to 2.50 Å and 1 As at 2.60 Å, while one other Al atom moves 1.4 Å away from the site. At a charge of 0, its 3 nearest Al (at first 2.29 to 2.35 Å away) move by up to 0.8 Å outwards and 0.4 Å inwards. At a charge of −1, with one unpaired electron and 44% of the atoms' spin on two Al, its 3 nearest Al (at first 2.29 to 2.35 Å away) move by 0.2 to 0.7 Å inwards. At a charge of −2, its 3 nearest Al (at first 2.29 to 2.35 Å away) move by 0.2 to 0.8 Å inwards.", "That near the conduction-band bottom, and at so high a charge, (−1/−2) may not lie in the gap at all, given the error of the correction for the cell's size."]}, "run_times": {"this_property": ["Our DFT code, r²SCAN single point (11 atoms, 32 k-points): 7 s on 4 vCPUs (AMD EPYC).", "Our DFT code, HSE06 single point with band energies (11 atoms, 32 k-points, bands at 4 k-points): 83 s on 16 vCPUs (AMD EPYC).", "Our DFT code, r²SCAN single point with band energies (11 atoms, 72 k-points, bands at 4 k-points): 14 s on 4 vCPUs (AMD EPYC).", "Our DFT code, r²SCAN DFPT Γ-point phonons, permittivity and Born charges with their ground state (11 atoms, 64 k-points, further k-points of its own for the field's response): 47 s on 16 vCPUs (AMD EPYC).", "pydefect, finite-size charge corrections, 19 runs: 2 to 4 s each on 4 vCPUs, summing to 43 s.", "Its runs, timed or not, include those on the perfect crystal, and the semilocal search for the defect's structures."]}}